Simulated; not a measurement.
{"formula": "Ca3WO6", "space_group": "P2_1/c", "property": "point defect", "of": {"defect": "Li on Ca's site", "site": ["Ca", "2a", 0, 0, 0]}, "method": {"name": "r²SCAN supercell at one k-point, searched from several starting structures in PBEsol, corrected for its size, and set against HSE06's band edges, with the energies of the states that are stable or nearly so from a larger supercell of 200 atoms", "program": "VASP 6.6.1, with our DFT code for the band edges and the permittivity, and pydefect 0.10.1 for the correction", "known_error": "Twenty-four acceptors' levels were 0.26 eV from measured ones on average, and mostly too deep, and localised holes were up to 0.8 eV too deep; formation energies were 0.5 eV off for Schottky and Frenkel pairs, nearly all in halides, and a like calculation of neutral oxygen vacancies was 0.8 eV off; those tests had no larger supercell, with which 21 acceptors' error fell from 0.22 to 0.16 eV."}, "notes": ["The remaining notes are on the crystal's structure and ground state.", "A real form can lie above another if it is made at high pressure or temperature. DFT can also misrank two forms, as r²SCAN puts rutile above anatase, and hcp Co above bcc.", "In a wide-gap oxide of Ti, V, Nb, Ta, Mo or W, the gap in r²SCAN is typically 0 to 15% below the measured edge of absorption, by our tests."], "caution": "Some of these results are doubtful; see the notes after them.", "structure": {"cell": {"a": 5.527, "b": 5.814, "c": 9.693, "beta": 124.47}, "sites": [["Ca", "2a", 0, 0, 0], ["Ca", "4e", 0.2265, 0.0586, 0.7431], ["W", "2d", 0.5, 0, 0.5], ["O", "4e", 0.1658, 0.1755, 0.4496], ["O", "4e", 0.2609, 0.7251, 0.4279], ["O", "4e", 0.3912, 0.0545, 0.2753]], "relaxed_in": "r²SCAN", "starting_structure": "a measured one from the Crystallography Open Database"}, "values": {"host_band_gap_eV": 4.68, "stable_charges": [3, 0, -1], "further_charges_may_be_stable": true, "transition_levels": [{"charges": "+3/0", "above_valence_band_eV": 1.05, "below_conduction_band_eV": 3.63}, {"charges": "0/-1", "above_valence_band_eV": 1.16, "below_conduction_band_eV": 3.52, "kind": "hole localised at the defect"}], "formation_energy_with_fermi_level_at_valence_band_top_eV": {"+3": -1.69, "+2": -0.59, "+1": 0.48, "0": 1.46, "-1": 2.63}, "formation_energy_with_fermi_level_in_mid_gap_eV": 0.29, "growth_for_these_energies": {"favours_the_defect": "most", "chemical_potentials_from_elements_at_0_K_eV": {"Li": -2.79, "Ca": -5.57}, "in_equilibrium_with": ["O₂ gas at 1000 K and 1 bar", "solid CaWO₄ from the Materials Project", "solid Li₄WO₅ (structure by analogy)"]}, "unpaired_electrons": {"+3": 0, "0": 1, "-1": 0}, "capture_of_a_carrier": {"charge_before": 0, "captures": "electron", "zero_phonon_line_eV": 3.52, "relaxation_energy_eV": 1.43, "mean_phonon_energy_meV": 49, "huang_rhys_factor": 29.4, "classical_barrier_to_nonradiative_capture_eV": 0.76, "emission_peak_if_radiative_eV": 2.09, "emission_width_at_300_K_eV": 0.72}}, "ground_state": {"method": "r²SCAN", "program": "our DFT code", "energy_above_hull_meV_per_atom": 8, "magnetic_order": "none"}, "notes_on_the_results": {"notes": ["Charges from +3 to −1 were calculated, in a supercell of 80 atoms whose images lie 11.1 Å apart. There, at one mean-value k-point, away from Γ, VASP relaxed 82 defect structures with PBEsol, and then, with r²SCAN, the best at each charge that the defect held. A relaxation stops, often at its first step in the second functional, once it is predicted to gain under 4 meV more in the first or 8 meV in the second, and that gain is counted. One that runs out of steps may have up to 50 meV left. The size correction (after Kumagai and Oba) uses a static permittivity of 19 to 33 by axis. Each of two sites of Ca had its own search through the charges. The numbers here are for the site Ca1, on which the defect costs least in r²SCAN, to within 0.05 eV, at a charge of +3.", "Aligned by the mean electrostatic potential, HSE06's valence-band top lies 0.73 eV below r²SCAN's, and its conduction-band bottom 0.42 eV above r²SCAN's, whose gap is 3.53 eV with the supercell's settings. These values leave out spin–orbit coupling, which narrows the ground state's gap by 0.07 eV. Unless it is said below, a deep level stays put while those edges move, so its depth changes by that edge's shift.", "With r²SCAN, VASP also relaxed the states that are stable or nearly so in a larger supercell, of 200 atoms whose images lie 14.8 Å apart, and corrected them likewise. That changed their energies by +0.43 eV at +3, +0.21 eV at +2, +0.14 eV at +1, −0.02 eV at 0 with the hole trapped and −0.01 eV at −1. The results include those changes, while the structures, the relaxation that follows a capture and any other state's energy are the first cell's. Counting from the valence-band top, the first cell alone gave (+3/−1) at 1.19 eV. A still larger cell might move (+3/0) by up to as much again, either way.", "The level (+3/0) takes more than one electron at once, but there the charge +2 lies 0.04 eV higher and +1 lies 0.06 eV higher, so near that a negative U isn't shown. At the level (0/−1) the hole is localised on a single O (one with 3 Ca, 1 Li and 1 W neighbours). Its energy is taken from the orbital that it empties, in the distorted cell with that orbital filled, since r²SCAN would spread it out, and moves with the valence-band top from r²SCAN to HSE06.", "At a charge of −1, it has 6 O at 2.18 to 2.32 Å, where Ca had 6 O at 2.27 to 2.33 Å. At a charge of +3, it has 5 O at 1.92 to 2.51 Å, where Ca had 6 O at 2.27 to 2.33 Å (of which 1 O is now 2.57 Å away), and lies 0.8 Å off the site, and one O atom has moved 2.0 Å off its site, and two O have formed a bond of 1.48 Å. At a charge of 0 the defect has the localised hole. 78% of its orbital is on one O, with 14% in all on two more O nearby. The first O's bond to W, of 1.91 Å, lengthens by 0.22 Å, its bond to Li, of 2.30 Å, lengthens by 0.23 Å, and its 3 bonds to Ca, of 2.33 to 2.87 Å, change by between −0.01 and +0.12 Å.", "At a charge of +1 it or the atoms near it can rearrange, but the best such structure that was found misses being stable by 0.06 eV where it comes nearest: it has 5 O at 1.93 to 2.23 Å, where Ca had 6 O at 2.27 to 2.33 Å (of which 1 O is now 2.55 Å away), and lies 0.3 Å off the site, and one O atom has moved 1.2 Å off its site, and two O have formed a bond of 1.52 Å.", "At a charge of 0 the defect can capture an electron from the conduction-band bottom, which frees 3.52 eV. The atoms then move, by 3.7 amu^½ Å in mass-weighted distance, and give 1.43 eV to phonons, so the emission peaks at 2.09 eV. Of that relaxation, 0.37 eV is the correction for the cell's size, mostly for the ions' polarisation beyond it. The motion and its forces are only those within the cell. By the forces that set off that motion, the phonons' mean energy is 49 meV, and so the Huang–Rhys factor is 29. That makes the band 0.62 eV wide at half its height in the cold, and 0.72 eV at 300 K. The two states' parabolas cross 0.76 eV up, which is the classical barrier to capture without light. Any error in HSE06's gap passes into these energies. Stiff modes rule the phonons' mean energy, so the Huang–Rhys factor is a lower bound. The electron is taken from its band's edge, though by this method it first traps itself in this crystal, by 0.46 eV, which would lower the zero-phonon line by as much. In our tests in GaN, this method's emission peaks were 0.15 to 0.9 eV too low.", "The levels on the other site are only for information, and are from r²SCAN's energies in the first supercell, counted from HSE06's valence-band top. On Ca2 it costs 0.29 eV more in mid-gap, and has (+2/+1) at 0.98 eV; (+1/0) at 1.19 eV; (0/−1) at 1.22 eV.", "By this method a hole also traps itself in the perfect crystal, by 0.90 eV, so no more than the rest of its depth binds it to the defect.", "O₂ is taken as no richer than at 1000 K and 1 bar, and all else is at 0 K. With the Fermi level less than 0.56 eV above the valence-band top, or less than 2.05 eV below the conduction-band bottom, its energy is below zero, so it would form until it had pushed the Fermi level back.", "This Li has no valence electron left to give once the defect's charge is −1, so at +3 the further holes are on the host's atoms. Only the nearest neighbours are listed, so longer bonds may be left out. An element's sites are numbered in the order in which the structure lists them. In such a compound of W, HSE06's gap may be too wide as well as too narrow, and the levels' depths err with it. The edges' error also passes into the formation energies of charged states, and of those with a shallow or localised carrier.", "The remaining notes are on the crystal's structure and ground state.", "The crystal lies 8 meV per atom above another structure of this formula, one from the Materials Project in space group R-3."]}, "run_times": {"this_property": ["Our DFT code, r²SCAN single point (20 atoms, 36 k-points): 11 s on 4 vCPUs (Intel Xeon Platinum 8488C).", "Our DFT code, HSE06 single point with band energies (20 atoms, 24 k-points, bands at 6 k-points): 92 s on 16 vCPUs (Intel Xeon).", "Our DFT code, r²SCAN single point with band energies (20 atoms, 72 k-points, bands at 4 k-points): 17 s on 4 vCPUs (Intel Xeon).", "Our DFT code, r²SCAN DFPT Γ-point phonons, permittivity and Born charges with their ground state (20 atoms, 36 k-points, further k-points of its own for the field's response): 55 s on 16 vCPUs (AMD EPYC).", "pydefect, finite-size charge corrections, 106 runs: 1 to 3 s each on 4 vCPUs, summing to 3.8 min.", "Its runs, timed or not, include those on the perfect crystal, and any on an element, but not those behind its hull of competing phases."]}}